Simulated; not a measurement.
{"formula": "Y6Te3Se2", "space_group": "R-3m", "property": "plasma frequency and Fermi velocity", "method": {"name": "r²SCAN+rVV10", "program": "The DFT code and BoltzTraP2 26.3.1", "known_error": "In our tests on 28 metals, its plasma frequencies missed the measured ones by 13% in the median and were mostly too high, most of all in the magnets Fe and FeSn, at 1.7 and 2.6 times the measured."}, "notes": ["BoltzTraP2 interpolated the bands from 1500 irreducible k-points. The sums over the Fermi surface are at 300 K, without spin–orbit coupling. The plasma frequency is Drude's, unscreened. All electrons are taken to have one mean free path λ, which isn't calculated. Correlations that make electrons heavier are left out.", "These are the figures of the magnetic order that is given, and can change much with that order."], "caution": "The crystal's structure or ground state is in some doubt; see the notes after the results.", "structure": {"cell": {"a": 4.128, "c": 62.264}, "sites": [["Y", "6c", 0, 0, 0.093], ["Y", "6c", 0, 0, 0.1893], ["Y", "6c", 0, 0, 0.3628], ["Te", "3a", 0, 0, 0], ["Te", "6c", 0, 0, 0.2722], ["Se", "6c", 0, 0, 0.4512]], "relaxed_in": "r²SCAN+rVV10", "starting_structure": "a calculated one from the Alexandria database"}, "values": {"plasma_frequency_eV": 2.15, "rms_fermi_velocity_1e5_m_per_s": 3.56, "resistivity_times_mean_free_path_1e-16_ohm_m2": 41.5, "lowest_plasma_frequency_eV": 1.34, "highest_plasma_frequency_eV": 2.45, "resistivity_times_mean_free_path_along_best_axis_1e-16_ohm_m2": 33.1, "resistivity_times_mean_free_path_along_worst_axis_1e-16_ohm_m2": 84.8, "spin_polarisation_of_current_percent": 23}, "ground_state": {"method": "r²SCAN+rVV10", "program": "dft", "energy_above_hull_meV_per_atom": 75, "magnetic_order": "ferromagnetic", "kind_of_order_is_decided_in_this_method": false}, "notes_on_the_results": {"notes": ["The plasma frequency is 2.45 eV in the ab plane and 1.34 along c, with a root mean square of 2.15.", "The resistivity times λ is 33.1 × 10⁻¹⁶ Ω m² in the ab plane and 84.8 along c, with a harmonic mean of 41.5.", "The mean plasma frequency is 1.68 eV for the majority spin and 1.33 eV for the minority spin, which add in squares. In these sums the two spins have 0.25 and 0.14 states per eV and atom, with root-mean-square velocities of 3.49 and 3.67 × 10⁵ m/s. With one relaxation time, the current's spin polarisation is 23%, in favour of the majority spin.", "The remaining notes are on the crystal's structure and ground state.", "The magnetic order is undecided, since the lowest states are too close to rank with confidence. DFT often gives a metal weak moments that the real one lacks, so this one's may not be real."]}, "run_times": {"this_property": ["r²SCAN+rVV10 single point with band energies, 8 runs (11 atoms, 361 k-points, spin-polarised): from 23 s (bands at 32 k-points) to 1.8 min (bands at 750 k-points) on 16 vCPUs, summing to 8.7 min.", "BoltzTraP2, band interpolation and Boltzmann transport, 4 runs (11 atoms): from 4 s (13 bands, 32 irreducible k-points) to 14 s (15 bands, 1,500 irreducible k-points) on 4 vCPUs (AMD EPYC), summing to 28 s.", "Together these used 2.3 vCPU-hours."]}}